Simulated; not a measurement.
{"formula": "Pd2PoO4", "space_group": "I4_1/a", "property": "effective masses", "method": {"name": "r²SCAN without spin–orbit coupling or phonons, as the bare bands' conductivity masses, averaged over each edge's carriers at 300 K", "program": "The DFT code and BoltzTraP2 26.3.1"}, "notes": ["A carrier's mass is the harmonic mean over directions.", "The distance to the next band is the least at one k-point, among the states within 0.1 eV of the edge.", "Spin–orbit coupling on its heavy atoms can change the masses markedly.", "Coordinates of k are in the reciprocal axes of the conventional cell.", "The remaining notes are on the crystal's structure and ground state.", "Nearly all the compounds of Po from which the hull is built are copies of like elements' compounds, so a missing competing phase is likelier than usual.", "The ground state's two gaps alone don't show whether spin–orbit coupling has inverted the bands.", "Without spin–orbit coupling, the gap in r²SCAN of a compound of Pb, Bi or Po can be far wider than the real one, as it is in PbTe and Bi₂Te₃."], "caution": "Some of these results are doubtful; see the notes after them.", "values": {"electron_mass_mₑ": 1.8, "electron_masses_by_direction_mₑ": {"in the ab plane": 2.2, "along c": 1.3}, "electron_density_of_states_mass_mₑ": 2.7, "effective_density_of_conduction_states_at_300_K_per_cm3": 1.1e+20, "conduction_bottom_at": "Γ", "distance_to_the_next_conduction_band_eV": 0.66, "hole_mass_mₑ": 1.3, "hole_masses_by_direction_mₑ": {"in the ab plane": 0.87, "along c": 32}, "hole_density_of_states_mass_mₑ": 8.8, "effective_density_of_valence_states_at_300_K_per_cm3": 6.6e+20, "valence_top_at": "near k = (0.58, 0.02, 0.05)", "distance_to_the_next_valence_band_eV": 0.0}, "structure": {"origin_choice": 2, "cell": {"a": 5.878, "c": 9.888}, "sites": [["Pd", "8c", 0, 0, 0], ["Po", "4b", 0, 0.25, 0.625], ["O", "16f", 0.1594, 0.0617, 0.8203]], "relaxed_in": "r²SCAN", "starting_structure": "a guess, made by putting other elements into another crystal's structure, with its cell estimated from like compounds, by learned potentials and a fit to DFT's volumes"}, "ground_state": {"method": "r²SCAN", "program": "dft", "energy_above_hull_meV_per_atom": 20, "magnetic_order": "none"}, "notes_on_the_results": {"notes": ["HSE06 puts the conduction bottom near k = (0.29, 0.17, 0.37), so the electrons' masses may differ from these.", "With spin–orbit coupling the conduction bottom is at a point near k = (0.31, 0.18, 0.4), so the electrons' masses may differ from these.", "The gap of these bands, 0.28 eV, is well under HSE06's with spin–orbit coupling, 1.26, so their edges may be other states than the real ones, or have other shapes."], "on_the_method": {"known_error": "These bands' gap is far from HSE06's, which our tests don't cover, and a light band's mass can then be off by a factor of two or more."}}, "run_times": {"this_property": ["r²SCAN single point with band energies, 2 runs (14 atoms, 128 k-points): 10 s (bands at 1 k-point) and 25 s (bands at 48 k-points) on 4 vCPUs (Intel Xeon).", "r²SCAN single point with band energies, 5 runs (14 atoms, 128 k-points): from 20 s (bands at 269 k-points) to 27 s (bands at 320 k-points) on 16 vCPUs (Intel Xeon), summing to 1.9 min.", "BoltzTraP2, band interpolation and Boltzmann transport (14 atoms, 3 bands, 829 irreducible k-points): 27 s on 4 vCPUs (Intel Xeon).", "Together these used 35 vCPU-minutes."]}}